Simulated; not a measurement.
{"formula": "Sr2BeSi2O7", "space_group": "P-42_1m", "property": "spin–orbit splittings at the band edges", "method": {"name": "r²SCAN with spin–orbit coupling", "program": "dft", "known_error": "In our tests on 11 semiconductors with no atom heavier than tellurium, r²SCAN's split-off energies were typically 5% under the measured ones (in Carrier and Wei, arXiv:cond-mat/0403409), while its gaps are usually too narrow, and its spin splittings have had only one test against measurement (Sakano et al., arXiv:1205.3005)."}, "notes": ["The bands, and so the gap, were made self-consistent with spin–orbit coupling, with no atom moved.", "Coordinates of k are in the reciprocal axes of the conventional cell.", "The remaining notes are on the crystal's structure and ground state.", "The gap in r²SCAN is typically 20 to 30% too narrow, by our tests."], "structure": {"cell": {"a": 7.578, "c": 5.228}, "sites": [["Sr", "4e", 0.1645, 0.6645, 0.4899], ["Be", "2a", 0, 0, 0], ["Si", "4e", 0.3545, 0.8545, 0.0353], ["O", "2c", 0, 0.5, 0.8488], ["O", "4e", 0.3603, 0.8603, 0.7293], ["O", "8f", 0.0827, 0.1694, 0.8319]], "relaxed_in": "r²SCAN", "starting_structure": "a guess, made by putting other elements into another crystal's structure, and relaxing or resizing it with learned potentials"}, "values": {"r²SCAN_gap_without_the_coupling_eV": 5.71, "r²SCAN_gap_with_the_coupling_eV": 5.71, "valence_top_at": "near k = (0.29, 0.29, 0.5)", "conduction_bottom_at": "Γ", "valence_spin_splitting_meV": 2, "conduction_spin_splitting_meV": 0, "conduction_spin_splitting_coefficient_α_eV_Å": "under 0.05"}, "ground_state": {"method": "r²SCAN", "program": "dft", "energy_above_hull_meV_per_atom": 2, "magnetic_order": "none"}, "notes_on_the_results": {"notes": ["Without the coupling, neither edge is a threefold level that lies clear of the other bands, so no split-off energy is given.", "Spins at the valence edge: the band's two branches lie 2.4 meV apart. The edge is a valley away from the k-points at which time reversal makes them meet, so it has no linear coefficient.", "Spins at the conduction edge: the band's two branches lie within 1 meV of each other. Near Γ they have no splitting that is linear in k, or one with a coefficient under 0.05 eV Å."]}, "run_times": {"this_property": ["r²SCAN+SOC single point with band energies (24 atoms, 45 k-points, with a search for the band edges over many further k-points): 45 s on 16 vCPUs (AMD EPYC)."]}}